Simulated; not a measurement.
{"formula": "ScZr3Pd12", "space_group": "P4/mmm", "property": "electric field gradients and quadrupole couplings", "method": {"name": "r²SCAN", "program": "our DFT code", "known_error": "In our tests on 74 crystals, 83 quadrupole couplings of various elements lay typically 10% from the measured ones, and within 25% four times in five, though small ones can be far off."}, "notes": ["The gradients are for atoms at rest. Vzz is the tensor's principal value of largest size. A coupling is the size of eQVzz/h, for the isotope's tabulated quadrupole moment Q (Stone, IAEA, INDC(NDS)-0833, 2021). A site's number counts its element's sites in the structure's order."], "caution": "Some of these results are doubtful; see the notes after them.", "structure": {"cell": {"a": 3.99, "c": 15.966}, "sites": [["Sc", "1a", 0, 0, 0], ["Zr", "1b", 0, 0, 0.5], ["Zr", "2g", 0, 0, 0.2464], ["Pd", "1c", 0.5, 0.5, 0], ["Pd", "1d", 0.5, 0.5, 0.5], ["Pd", "2h", 0.5, 0.5, 0.2508], ["Pd", "4i", 0, 0.5, 0.1255], ["Pd", "4i", 0, 0.5, 0.3752]], "relaxed_in": "r²SCAN", "starting_structure": "a calculated one from the Alexandria database"}, "values": {"sites": {"Sc": {"Vzz_1e21_V_per_m2": 0.16, "asymmetry": 0.0, "Vzz_axis": "along c", "isotope": "45Sc", "quadrupole_coupling_size_MHz": 0.863, "highest_NQR_line_MHz": 0.185}, "Zr1": {"Vzz_1e21_V_per_m2": 0.0}, "Zr2": {"Vzz_1e21_V_per_m2": -0.17, "asymmetry": 0.0, "isotope": "91Zr", "quadrupole_coupling_size_MHz": 0.707, "highest_NQR_line_MHz": 0.212}, "Pd1": {"Vzz_1e21_V_per_m2": -8.51, "asymmetry": 0.0, "isotope": "105Pd", "quadrupole_coupling_size_MHz": 136, "highest_NQR_line_MHz": 40.7}, "Pd2": {"Vzz_1e21_V_per_m2": -9.63, "asymmetry": 0.0, "isotope": "105Pd", "quadrupole_coupling_size_MHz": 154, "highest_NQR_line_MHz": 46.1}, "Pd3": {"Vzz_1e21_V_per_m2": -9.76, "asymmetry": 0.0, "isotope": "105Pd", "quadrupole_coupling_size_MHz": 156, "highest_NQR_line_MHz": 46.7}, "Pd4": {"Vzz_1e21_V_per_m2": -9.74, "asymmetry": 0.01, "isotope": "105Pd", "quadrupole_coupling_size_MHz": 155, "highest_NQR_line_MHz": 46.6}, "Pd5": {"Vzz_1e21_V_per_m2": -9.17, "asymmetry": 0.0, "isotope": "105Pd", "quadrupole_coupling_size_MHz": 146, "highest_NQR_line_MHz": 43.9}}}, "ground_state": {"method": "r²SCAN", "program": "our DFT code", "energy_above_hull_meV_per_atom": 0, "magnetic_order": "none"}, "notes_on_the_results": {"notes": ["At Sc, a coarser mesh of k-points changes the gradient by 13%.", "At Zr1, Vzz is under 0.005 in size, and is counted as zero.", "The gradient at Pd1, Pd2, Pd3, Pd4 and Pd5 is what is left of large parts that cancel. In our repeats of gradients over 0.3 × 10²¹ V/m² that passed our other checks, our DFT code's and VASP's sizes differed by over a quarter at 3 of 36 sites of Pd and 12 of 55 of Pt.", "At Zr2, Pd1, Pd2, Pd3, Pd4 and Pd5, a coarser mesh of k-points may change the gradient by up to a quarter, or by 0.04 × 10²¹ V/m² where it is small."]}, "run_times": {"this_property": ["Our DFT code, r²SCAN single point with electric field gradients (16 atoms, 726 k-points): 23 s on 16 vCPUs (Intel Xeon).", "Our DFT code, r²SCAN single point with electric field gradients (16 atoms, 324 k-points): 48 s on 4 vCPUs (Intel Xeon).", "Together these used 9.3 vCPU-minutes."]}}